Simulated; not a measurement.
{"formula": "TiB", "space_group": "Pnma", "property": "vacancy", "of": {"defect": "B vacancy", "charge": 0}, "method": {"name": "r²SCAN supercell, relaxed in a fixed cell", "program": "dft", "known_error": "In 25 pure metals the vacancy's energy was 0.3 eV from the measured one on average and up to 1.1 eV off; no alloy or metallic compound was checked, and of magnetic compounds only two oxides, whose O vacancies were 0.3 and 0.9 eV too high."}, "notes": ["It is in a supercell of 96 atoms that repeats every 11.0 Å.", "In the compound the chemical potential of B is at most its element's, and wherever it is lower, the vacancy costs less by as much."], "structure": {"cell": {"a": 6.102, "b": 3.048, "c": 4.558}, "sites": [["Ti", "4c", 0.1776, 0.25, 0.1226], ["B", "4c", 0.03, 0.25, 0.5995]], "relaxed_in": "r²SCAN", "starting_structure": "a measured one from the Crystallography Open Database"}, "values": {"formation_energy_with_its_atom_put_in_its_element_eV": 3.42, "the_same_with_no_atom_moved_eV": 3.86, "element_as": "α-rhombohedral B (space group R-3m)", "change_of_net_moment_muB": 0.0}, "ground_state": {"method": "r²SCAN", "program": "dft", "energy_above_hull_meV_per_atom": 0, "magnetic_order": "none"}, "notes_on_the_results": {"notes": ["Relaxing moves the nearest atoms: 2 B by 0.19 Å outwards on average.", "A learned potential (PET-OMat) gave DFT its first guess, and found no other low minimum by pushing the atoms around this vacancy."]}, "run_times": {"this_property": ["The learned potential PET-OMat, relaxations of a supercell with a vacancy (95 atoms, 1 defect position): 26 s on 16 vCPUs (Intel Xeon).", "r²SCAN relaxation in a fixed cell, 2 runs (3×3×3 k-mesh): 4.8 min (96 atoms, 4 steps) and 5.8 min (95 atoms, 5 steps) on 16 vCPUs (AMD EPYC).", "r²SCAN single point, 5 runs: from 4 s (8 atoms, 2,304 k-points) to 9.5 min (95 atoms, 192 k-points) on 16 vCPUs (AMD EPYC), summing to 21 min.", "r²SCAN single point (8 atoms, 324 k-points): 3 s on 4 vCPUs (AMD EPYC).", "Together these used 8.4 vCPU-hours.", "Its runs, timed or not, include those on the perfect crystal, but not any shared ones behind its element's energy."]}}